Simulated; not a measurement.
{"formula": "Cs2PbICl3", "space_group": "I4mm", "property": "electric field gradients and quadrupole couplings", "method": {"name": "r²SCAN+rVV10", "program": "dft", "known_error": "In our tests on 74 crystals, 83 quadrupole couplings of various elements lay typically 10% from the measured ones, and within 25% four times in five, though small ones can be far off."}, "notes": ["The gradients are for atoms at rest. Vzz is the tensor's principal value of largest size. A coupling is the size of eQVzz/h, for the isotope's tabulated quadrupole moment Q (Stone, IAEA, INDC(NDS)-0833, 2021). A site's number counts its element's sites in the structure's order.", "Spin–orbit coupling is left out, which can move the gradients at and beside Pb and I. In our tests it moved some heavy elements' by next to nothing, and Bi's in Bi₂Se₃ by over half.", "We haven't compared a gradient at Pb with measurement, so the known error doesn't cover it.", "The remaining notes are on the crystal's structure and ground state.", "Without spin–orbit coupling, the gap in r²SCAN+rVV10 of a halide of Tl or Pb is typically about 10% too narrow.", "With spin–orbit coupling a gap in r²SCAN+rVV10 is usually too narrow, so it needn't be nearer the real one than the gap without."], "structure": {"cell": {"a": 5.624, "c": 18.127}, "sites": [["Cs", "2a", 0, 0, 0], ["Cs", "2a", 0, 0, 0.2689], ["Pb", "2a", 0, 0, 0.6183], ["I", "2a", 0, 0, 0.7977], ["Cl", "2a", 0, 0, 0.464], ["Cl", "4b", 0, 0.5, 0.1254]], "relaxed_in": "r²SCAN+rVV10", "starting_structure": "a calculated one from the Open Quantum Materials Database"}, "values": {"sites": {"Cs1": {"Vzz_1e21_V_per_m2": -2.88, "asymmetry": 0.0, "isotope": "133Cs", "quadrupole_coupling_size_MHz": 0.239, "highest_NQR_line_MHz": 0.051}, "Cs2": {"Vzz_1e21_V_per_m2": 0.43, "asymmetry": 0.0, "isotope": "133Cs", "quadrupole_coupling_size_MHz": 0.036, "highest_NQR_line_MHz": 0.008}, "Pb": {"Vzz_1e21_V_per_m2": -10.2, "asymmetry": 0.0}, "I": {"Vzz_1e21_V_per_m2": 10.9, "asymmetry": 0.0, "isotope": "127I", "quadrupole_coupling_size_MHz": 182, "highest_NQR_line_MHz": 54.5}, "Cl1": {"Vzz_1e21_V_per_m2": 5.27, "asymmetry": 0.0, "Vzz_axis": "along c (towards a neighbouring Pb)", "isotope": "35Cl", "quadrupole_coupling_size_MHz": 10.4, "highest_NQR_line_MHz": 5.21}, "Cl2": {"Vzz_1e21_V_per_m2": 7.74, "asymmetry": 0.21, "Vzz_axis": "at right angles to c (towards a neighbouring Pb)", "isotope": "35Cl", "quadrupole_coupling_size_MHz": 15.3, "highest_NQR_line_MHz": 7.7}}}, "ground_state": {"method": "r²SCAN+rVV10", "program": "dft", "energy_above_hull_meV_per_atom": 22, "magnetic_order": "none"}, "notes_on_the_results": {"notes": ["By Löwdin's projections, Cl1's p orbital along the axis of Vzz holds 1.75 electrons, and the two across it 1.89 each on average; Cl2's p orbital along the axis of Vzz holds 1.70 electrons, and the two across it 1.88 each on average. These counts move charge from anions to cations, so they compare only between sites with like neighbours, and to about 0.03 electron. In our tests an imbalance of under 0.2 electron followed the gradient poorly."]}, "run_times": {"this_property": ["r²SCAN+rVV10 single point with electric field gradients (7 atoms, 147 k-points): 34 s on 4 vCPUs (Intel Xeon).", "r²SCAN+rVV10 single point (7 atoms, 147 k-points): 30 s on 4 vCPUs (Intel Xeon).", "Together these used 4.3 vCPU-minutes."]}}